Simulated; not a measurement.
{"formula": "AgMgCr2O8", "space_group": "C2/m", "property": "orbital make-up of the electronic states", "method": {"name": "r²SCAN, with Löwdin's projections of the states", "program": "our DFT code", "known_error": "In our tests on 61 crystals, our DFT code and VASP agreed within 0.05 eV on a centre and 1 point on a share nine times in ten, but another choice of orbitals often changes a share by 10 to 60% of itself, and typically moves a centre by 0.1 eV, or by 0.3 for an early metal's d and 0.7 for a metal's p."}, "notes": ["Our DFT code projects the states on free atoms' orbitals, made orthogonal by Löwdin's method, and our own script averages over energy, so counts and shares are approximate.", "A shell's centre is the mean energy of the middle 80% of its filled states, over all its element's atoms, and its marks are the means around their 10% and 90% points. Its count includes its share of the bonds, so a formally empty shell has one too.", "What a shell has below the lowest energy that is counted, as in the 2s bands of N, O and F, is left out, so its count can be short.", "Energies are from the valence-band top, and states are counted down to −12 eV. A shell may have gaps between its marks, so its centre is a mean and needn't be a level. Weight in a distant band can pull a mark far out, and the centre too.", "The shares of the highest filled and the lowest empty state are means over any states that are degenerate with them. Those within 0.3 eV can differ, since a flatter band nearby can outweigh that state.", "The rest of the states lies in shells that aren't named, such as most elements' outer s, or in no orbital, as between the atoms. Most metals' empty p shells aren't projected on, so their neighbours' counts and shares take in part of that weight.", "The remaining notes are on the crystal's structure and ground state.", "r²SCAN can choose the wrong magnetic order, or give one to a crystal that really has none."], "caution": "The crystal's structure or ground state is in some doubt; see the notes after the results.", "values": {"filled_shells": {"Ag 4d": {"electrons_per_atom": 9.3, "centre_eV": -2.82, "lower_mark_eV": -5.1, "upper_mark_eV": -0.7}, "Cr 3d": {"electrons_per_atom": 3.9, "centre_eV": -4.29, "lower_mark_eV": -5.3, "upper_mark_eV": -2.5}, "O 2p": {"electrons_per_atom": 4.7, "centre_eV": -2.93, "lower_mark_eV": -5.0, "upper_mark_eV": -1.0}}, "shares_within_0.3_eV_of_the_valence_band_top_percent": {"O 2p": 60, "Ag 4d": 33, "Cr 3d": 4, "the rest": 3}, "shares_within_0.3_eV_of_the_conduction_band_bottom_percent": {"O 2p": 47, "Ag 4d": 40, "Cr 3d": 9, "the rest": 4}, "shares_of_the_highest_filled_state_percent": {"O 2p": 60, "Ag 4d": 35, "Cr 3d": 2, "the rest": 3}, "shares_of_the_lowest_empty_state_percent": {"O 2p": 48, "Ag 4d": 36, "Cr 3d": 12, "the rest": 4}}, "structure": {"cell": {"a": 8.795, "b": 5.545, "c": 6.385, "beta": 92.53}, "sites": [["Ag", "2a", 0, 0, 0], ["Mg", "2c", 0, 0, 0.5], ["Cr", "4i", 0.3612, 0, 0.7549], ["O", "4i", 0.2327, 0, 0.5672], ["O", "4i", 0.2823, 0, 0.9737], ["O", "8j", 0.03, 0.2486, 0.2605]], "relaxed_in": "r²SCAN", "starting_structure": "a calculated one from the Alexandria database"}, "ground_state": {"method": "r²SCAN", "program": "our DFT code", "energy_above_hull_meV_per_atom": 24, "magnetic_order": "antiferromagnetic"}, "notes_on_the_results": {"notes": ["The remaining notes are on the crystal's structure and ground state.", "The crystal's relaxation began in space group P-3m1 with 12 atoms in the primitive cell, and didn't keep that symmetry.", "Without a U, the gap in r²SCAN of a compound with moments on an open d shell can be several times too narrow."]}, "run_times": {"this_property": ["Our DFT code, r²SCAN single point with density of states (24 atoms, 6×6×6 k-mesh, 12×12×12 k-mesh for the density of states, spin-polarised): 5.7 min on 16 vCPUs (AMD EPYC)."]}}